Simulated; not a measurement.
{"formula": "GdTa4O12", "space_group": "Pm", "property": "effective masses", "method": {"name": "r²SCAN without spin–orbit coupling or phonons, as the bare bands' conductivity masses, averaged over each edge's carriers at 300 K", "program": "The DFT code and BoltzTraP2 26.3.1", "known_error": "We have no test on magnets or on bands as narrow as its electrons' and holes', whose masses depend strongly on the functional, and whose real carriers often hop as small polarons."}, "notes": ["A carrier's mass is the harmonic mean over directions.", "The distance to the next band is the least at one k-point, among the states within 0.1 eV of the edge.", "A density-of-states mass is that of one band with both spins which would hold as many carriers.", "The moments are held in their order, which a real crystal may have lost at 300 K. Another order, even of nearly the same energy, can halve or double a heavy mass.", "Coordinates of k are in the reciprocal axes of the conventional cell.", "The remaining notes are on the crystal's structure and ground state.", "r²SCAN can choose the wrong magnetic order, or give one to a crystal that really has none."], "caution": "Some of these results are doubtful; see the notes after them.", "structure": {"cell": {"a": 5.4, "b": 7.863, "c": 5.457, "beta": 90.64}, "sites": [["Gd", "1a", 0, 0, 0], ["Ta", "2c", 0.0021, 0.2688, 0.5303], ["Ta", "2c", 0.5001, 0.2567, 0.0361], ["O", "1a", 0.5735, 0, 0.0622], ["O", "1a", 0.9477, 0, 0.5338], ["O", "1b", 0.0916, 0.5, 0.5447], ["O", "1b", 0.4495, 0.5, 0.0143], ["O", "2c", 0.2049, 0.2065, 0.2521], ["O", "2c", 0.2598, 0.1956, 0.7758], ["O", "2c", 0.7143, 0.2812, 0.3278], ["O", "2c", 0.7888, 0.2527, 0.8262]], "relaxed_in": "r²SCAN", "starting_structure": "a calculated one from the Materials Project"}, "values": {"electron_mass_mₑ": 5.6, "electron_masses_by_direction_mₑ": {"at 8° from the normal to the ab plane": 3.0, "at 8° from a": 8.5, "along b": 11}, "electron_density_of_states_mass_mₑ": 2.9, "effective_density_of_conduction_states_at_300_K_per_cm3": 1.2e+20, "conduction_bottom_at": "zone-boundary point k = (0.5, 0, 0)", "distance_to_the_next_conduction_band_of_its_spin_eV": 2.97, "distance_to_the_conduction_bottom_of_the_other_spin_eV": 3.04, "hole_mass_mₑ": 4.7, "hole_masses_by_direction_mₑ": {"at 7° from c": 2.5, "at 7° from the normal to the bc plane": 5.7, "along b": 18}, "hole_density_of_states_mass_mₑ": 3.9, "effective_density_of_valence_states_at_300_K_per_cm3": 1.9e+20, "valence_top_at": "Γ", "distance_to_the_next_valence_band_of_its_spin_eV": 0.0, "distance_to_the_valence_top_of_the_other_spin_eV": 0.07}, "ground_state": {"method": "r²SCAN", "program": "dft", "energy_above_hull_meV_per_atom": 98, "magnetic_order": "ferromagnetic", "kind_of_order_is_decided_in_this_method": false}, "notes_on_the_results": {"notes": ["The gap of these bands, 0.33 eV, is well under HSE06's, 1.50, so their edges may be other states than the real ones, or have other shapes.", "The remaining notes are on the crystal's structure and ground state.", "The crystal's relaxation began in space group Amm2 with 17 atoms in the primitive cell, and didn't keep that symmetry.", "The magnetic order is undecided, since the lowest states are too close to rank with confidence.", "The gap depends on the order: in r²SCAN and on the same k-points, another state, with opposed spins and no net moment, has a gap that is 0.07 eV wider.", "In r²SCAN, a gap as narrow as this crystal's is often half the real one, or less."]}, "run_times": {"this_property": ["r²SCAN single point with band energies, 5 runs (17 atoms, 168 k-points, spin-polarised): from 43 s (bands at 76 k-points) to 89 s (bands at 320 k-points) on 16 vCPUs (AMD EPYC), summing to 4.9 min.", "BoltzTraP2, band interpolation and Boltzmann transport (17 atoms, 8 bands, 529 irreducible k-points): 5 s on 4 vCPUs (AMD EPYC).", "Together these used 79 vCPU-minutes."]}}